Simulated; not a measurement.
{"subject": "4H-SiC with In on 6.25% of the C sites (3.0×10²¹ cm⁻³)", "series": ["Dopants on 6.25% of the C sites of 4H-SiC (3.0×10²¹ cm⁻³)", "In on C in 4H-SiC"], "host": {"name": "4H-SiC", "space_group": "P6_3mc", "conventional_vectors_ang": {"a": [1.539, -2.665, 0.0], "b": [-3.078, 0.0, 0.0], "c": [0.0, 0.0, -10.077]}, "about": "Its lattice was relaxed beforehand in our DFT code, with r²SCAN.", "conduction_edge_at": "M", "valence_edge_at": "Γ"}, "cell": {"about": "One neutral dopant in a periodic cell with the undoped lattice, so the dopants form an ordered array, all of them substitutional, with no pairs, clusters or compensating defects. It doesn't show whether so much can be dissolved, or how much of it would be active in a real sample. In particular, one neutral dopant can't form a negative DX centre by taking another's electron.", "formula": "Si16C15In", "nearest_dopants_apart_ang": 6.2, "vectors_ang": [[6.156, 0.0, 0.0], [-3.078, 5.331, 0.0], [0.0, 0.0, 10.077]]}, "structure": {"method": "r²SCAN in VASP 6.6.1 (our patched build), on a k-mesh of 4×4×4, shifted off Γ, with our own optimiser. PBEsol first relaxed 12 starts with no symmetry in a cell of 72 atoms: the dopant on each of the 2 distinct sites, and on the best one or two, with its neighbours moved out or in, with a bond broken in either of two ways, and shaken. r²SCAN then relaxed the lowest few there, each with the symmetry that it nearly had, and the best once more with no symmetry and a bond stretched. The lowest, and up to three others that might be lower at this concentration, were then relaxed in this cell. A form with less symmetry is taken only if it's lower by about 0.03 eV. In r²SCAN, a dopant whose valence differs from the replaced atom's began with a moment, and unless one is given lost it, or was lower without it. A hybrid's own relaxation, which wasn't run, might trap a carrier that this leaves free. On a k-mesh of 6×6×6, shifted off Γ, the best form's forces were large, so it was relaxed again there. The other forms' energies are from before that, on the first mesh.", "site": "C 2b, beside 4 Si (hexagonal)", "point_group": "3m", "keeps_the_site's_symmetry": true, "dopant's_move_ang": 0.01, "bonds_ang": ["Si 2.285", "Si 2.366", "Si 2.366", "Si 2.366"], "the_replaced_atom's_bonds_ang": ["Si 1.883", "Si 1.883", "Si 1.883", "Si 1.895"], "atoms_near_the_dopant_ang": ["In 0.000 0.000 0.000", "Si 0.000 0.000 -2.285", "Si 1.903 1.099 0.876", "Si -1.903 1.099 0.876", "Si 0.000 -2.197 0.876"], "other_forms": [{"energy_over_it_eV": 0.18, "site": "C 2a, beside 4 Si (quasi-cubic)", "point_group": "3m", "keeps_the_site's_symmetry": true, "dopant's_move_ang": 0.0, "bonds_ang": ["Si 2.271", "Si 2.367", "Si 2.367", "Si 2.367"]}], "notes": ["The dopant's neighbours lie only 2.35 Å from the next dopant's, so this structure and its levels may be peculiar to this array.", "Another site or form lies close, and the other methods might prefer it."]}, "lattice_strain": {"method": "r²SCAN in VASP 6.6.1 (our patched build): the doped cell's stress, less the undoped cell's and corrected for the plane waves' cutoff and the forces left on its atoms, over the host's stiffness. This is the strain that would free the cell, to first order, averaged over the dopant's orientations. It includes the free carriers' own effect. The bands below are at the undoped lattice, and the gap's further change is the undoped host's under this strain, in r²SCAN.", "known_error": "Against measured lattices, for 17 dopants in Si, Ge, diamond, GaAs, GaSb and two oxides, the median error in the strain over the dopants' density was 0.25 Å³, or 9%, with every sign right, which passed our check. In those oxides, Nb's in SrTiO₃ was 1% too large, and Sn's in In₂O₃ 37% too small. It has no layered host.", "mean_linear_strain_percent": 2.175, "by_axis_percent": {"across c": 1.492, "along c": 3.542}, "linear_strain_over_the_dopants'_density_ang3": 7.19, "gap's_further_change_eV": -0.158}, "bands": {"method": "Each method is a self-consistent run in VASP 6.6.1 (our patched build) on the structure above, with a Gaussian smearing of 0.08 eV and no spin–orbit coupling. Our own script unfolds its orbitals by projecting them on the host's Bloch states. A doped cell's band edge is where most of the weight of the host's edge state has gone, so the dopant's own states may lie in the gap beyond it. Where the dopant splits degenerate states, an edge or valley is the mean of those that fold onto one k-point of the cell. Changes are from the same cell with no dopant, and an edge's own shift is against the mean potential at the cores of the host's atoms beyond the dopant's neighbours. A share on an atom is that of the weight within all the atoms' spheres. Carriers count as free where over half of their orbital (or 35%, if that gives a whole number of them) lies on the host's few states nearest the edge, or nearly all on its nearest dozen, and the edge itself holds some. Two filled orbitals that share one such state evenly count as one. The plane waves reach 430 eV, with the PAW files C_GW, In_d_GW and Si_GW. Levels are from the doped cell's valence edge, and their ranges are over the k-points that were run. The dopant's own are the states with over a quarter of their weight on it, within the energies that were looked at. For these levels, an edge that isn't well defined is taken as the undoped cell's, aligned by the potential at the cores, or, in a cell with no free carriers or partly filled band, as its lowest empty level, if that is higher.", "known_error": "Which of a dopant's carriers are bound, and its own levels, weren't checked against measurements, and one dopant in a cell can't be a mixture of charge states. Mo on 6.25% of In₂O₃'s In sites has no free electrons here in HSE06, though measured Mo-doped films have 2 to 5×10²⁰ cm⁻³. In our tests on F in ZnO and Al in Si, a cutoff of 620 eV with finer grids moved the meta-GGAs' change of gap, Fermi level and mass by at most 1%. For Al in 54 atoms of Si, a finer k-mesh moved HSE06's by 3%, 1% and under 1%. The array's shape matters. For 147 dopants in two shapes of cell, scaled to one concentration, r²SCAN's change of gap differed by a median of 0.012 eV (28% of it), and for one in ten by over 0.04 eV, or more than its own size.", "HSE06, a screened hybrid": {"k_mesh": "3×3×3, through Γ", "spin": "It was started with a moment, and the array's moments are all parallel. An edge's level is the two spins' mean.", "outcome": "It gives no free carriers to the host's bands. The Fermi level lies in a partly filled band of the dopant's own making.", "moment_bohr_magnetons": {"in_the_dopant's_sphere": 0.1, "in_its_neighbours'": 0.08}, "undoped_gap_eV": 3.137, "conduction_edge": {"note": "It isn't well defined, since the dopant spreads its weight over levels that lie well apart.", "split_in_the_majority_spin_between": [{"shift_eV": -3.192, "weight_percent": 10}, {"shift_eV": 0.01, "weight_percent": 14}, {"shift_eV": 0.157, "weight_percent": 41}, {"shift_eV": 0.36, "weight_percent": 16}]}, "valence_edge": {"shift_eV": -0.317, "weight_kept_percent": 71, "on_the_dopant_percent": 0.3, "split_in_the_majority_spin_between": [{"shift_eV": -0.321, "weight_percent": 71}, {"shift_eV": 4.18, "weight_percent": 10}], "minority_spin_over_majority_eV": 0.009}, "valence_band_at_the_level_that_one_hole_for_each_dopant_would_reach": {"slope_over_the_undoped_band's": 0.74, "at_each_pair_of_k_points": [0.86, 0.6, 0.84, 0.69], "with_only_the_seven_nearest_put_down_to_the_array": 0.72, "with_the_array's_own_slowing": 0.58, "weight_kept_percent": 64, "on_the_dopant_percent": 0.3, "on_the_replaced_atom_when_undoped_percent": 4.6}, "impurity_bands_in_the_gap": [{"spin": "majority", "range_at_its_few_k_points_eV": [-0.02, 0.66], "on_the_dopant_percent": 17, "on_its_neighbours_percent": 29, "can_hold_electrons": 1}, {"spin": "minority", "range_at_its_few_k_points_eV": [0.14, 0.82], "on_the_dopant_percent": 19, "on_its_neighbours_percent": 30, "can_hold_electrons": 1}, {"spin": "majority", "range_at_its_few_k_points_eV": [1.39, 2.14], "on_the_dopant_percent": 33, "on_its_neighbours_percent": 25, "can_hold_electrons": 1}, {"spin": "minority", "range_at_its_few_k_points_eV": [1.51, 2.35], "on_the_dopant_percent": 33, "on_its_neighbours_percent": 26, "can_hold_electrons": 1}, {"spin": "majority", "range_at_its_few_k_points_eV": [2.3, 3.63], "on_the_dopant_percent": 31, "on_its_neighbours_percent": 26, "can_hold_electrons": 1}, {"spin": "minority", "range_at_its_few_k_points_eV": [2.53, 3.66], "on_the_dopant_percent": 30, "on_its_neighbours_percent": 27, "can_hold_electrons": 1}], "dopant's_own_levels": [{"shell": "p", "spin": "minority", "range_at_its_few_k_points_eV": [1.91, 2.08], "on_the_dopant_percent": 34}, {"shell": "p", "spin": "majority", "range_at_its_few_k_points_eV": [1.76, 2.67], "on_the_dopant_percent": 33}], "energies_looked_at_eV": [-1.2, 7.0], "notes": ["Its k-mesh is too coarse to give a wide band's mean level or filling, and may part one such band into several entries."]}, "r²SCAN, a meta-GGA": {"k_mesh": "6×6×6, shifted off Γ", "spin": "It was started with a moment, and lost it.", "outcome": "It gives no free carriers to the host's bands. The Fermi level lies in a partly filled band of the dopant's own making.", "undoped_gap_eV": 2.605, "conduction_edge": {"note": "It isn't well defined, since the dopant spreads its weight over levels that lie well apart.", "split_between": [{"shift_eV": -2.641, "weight_percent": 11}, {"shift_eV": 0.014, "weight_percent": 13}, {"shift_eV": 0.172, "weight_percent": 41}, {"shift_eV": 0.384, "weight_percent": 15}]}, "valence_edge": {"shift_eV": -0.303, "weight_kept_percent": 71, "on_the_dopant_percent": 0.4, "split_between": [{"shift_eV": -0.303, "weight_percent": 71}, {"shift_eV": 3.621, "weight_percent": 11}]}, "valence_band_at_the_level_that_one_hole_for_each_dopant_would_reach": {"slope_over_the_undoped_band's": 0.74, "at_each_pair_of_k_points": [0.87, 0.59, 0.84, 0.69], "with_only_the_seven_nearest_put_down_to_the_array": 0.72, "with_the_array's_own_slowing": 0.58, "weight_kept_percent": 64, "on_the_dopant_percent": 0.3, "on_the_replaced_atom_when_undoped_percent": 4.6}, "impurity_bands_in_the_gap": [{"mean_eV": 0.35, "range_eV": [-0.09, 0.7], "filled_percent": 100, "on_the_dopant_percent": 20, "on_its_neighbours_percent": 28, "can_hold_electrons": 2}, {"mean_eV": 1.7, "range_eV": [1.28, 2.01], "filled_percent": 100, "on_the_dopant_percent": 32, "on_its_neighbours_percent": 25, "can_hold_electrons": 2}, {"mean_eV": 2.47, "range_eV": [1.97, 3.12], "filled_percent": 52, "on_the_dopant_percent": 31, "on_its_neighbours_percent": 26, "can_hold_electrons": 2}], "dopant's_own_levels": [{"shell": "p", "lies": "in the gap", "mean_eV": 1.96, "range_eV": [1.31, 2.57], "filled_percent": 83, "on_the_dopant_percent": 33}, {"shell": "p", "lies": "in the conduction band", "mean_eV": 3.09, "range_eV": [2.84, 3.5], "filled_percent": 0, "on_the_dopant_percent": 34}], "energies_looked_at_eV": [-1.1, 6.4], "notes": ["It may also have a state with a moment, as another method does. Their energies weren't compared."]}, "TASK, a meta-GGA made for band gaps": {"k_mesh": "6×6×6, shifted off Γ", "spin": "It was started with a moment, and the array's moments are all parallel. An edge's level is the two spins' mean.", "outcome": "It gives no free carriers to the host's bands. The Fermi level lies in a partly filled band of the dopant's own making.", "undoped_gap_eV": 2.955, "conduction_edge": {"note": "It isn't well defined, since the dopant spreads its weight over levels that lie well apart.", "split_in_the_majority_spin_between": [{"shift_eV": -2.981, "weight_percent": 10}, {"shift_eV": -0.035, "weight_percent": 13}, {"shift_eV": 0.174, "weight_percent": 44}, {"shift_eV": 0.48, "weight_percent": 10}, {"shift_eV": 0.97, "weight_percent": 8}]}, "valence_edge": {"shift_eV": -0.307, "weight_kept_percent": 71, "on_the_dopant_percent": 0.3, "split_in_the_majority_spin_between": [{"shift_eV": -0.308, "weight_percent": 71}, {"shift_eV": 3.924, "weight_percent": 10}], "minority_spin_over_majority_eV": 0.002}, "valence_band_at_the_level_that_one_hole_for_each_dopant_would_reach": {"slope_over_the_undoped_band's": 0.74, "at_each_pair_of_k_points": [0.87, 0.59, 0.84, 0.69], "with_only_the_seven_nearest_put_down_to_the_array": 0.72, "with_the_array's_own_slowing": 0.58, "weight_kept_percent": 64, "on_the_dopant_percent": 0.3, "on_the_replaced_atom_when_undoped_percent": 4.6}, "impurity_bands_in_the_gap": [{"spin": "majority", "mean_eV": 0.38, "range_eV": [-0.07, 0.74], "filled_percent": 100, "on_the_dopant_percent": 18, "on_its_neighbours_percent": 28, "can_hold_electrons": 1}, {"spin": "minority", "mean_eV": 0.4, "range_eV": [-0.04, 0.77], "filled_percent": 100, "on_the_dopant_percent": 18, "on_its_neighbours_percent": 28, "can_hold_electrons": 1}, {"spin": "majority", "mean_eV": 1.81, "range_eV": [1.38, 2.14], "filled_percent": 100, "on_the_dopant_percent": 32, "on_its_neighbours_percent": 25, "can_hold_electrons": 1}, {"spin": "minority", "mean_eV": 1.84, "range_eV": [1.4, 2.17], "filled_percent": 100, "on_the_dopant_percent": 32, "on_its_neighbours_percent": 25, "can_hold_electrons": 1}, {"spin": "majority", "mean_eV": 2.65, "range_eV": [2.13, 3.46], "filled_percent": 56, "on_the_dopant_percent": 31, "on_its_neighbours_percent": 26, "can_hold_electrons": 1}, {"spin": "minority", "mean_eV": 2.7, "range_eV": [2.18, 3.46], "filled_percent": 44, "on_the_dopant_percent": 31, "on_its_neighbours_percent": 26, "can_hold_electrons": 1}], "dopant's_own_levels": [{"shell": "p", "lies": "in the gap", "spin": "majority", "mean_eV": 2.09, "range_eV": [1.4, 2.75], "filled_percent": 85, "on_the_dopant_percent": 32}, {"shell": "p", "lies": "in the gap", "spin": "minority", "mean_eV": 2.13, "range_eV": [1.43, 2.8], "filled_percent": 79, "on_the_dopant_percent": 32}], "energies_looked_at_eV": [-1.2, 6.8]}, "LAK, a meta-GGA made for gaps and bonding": {"k_mesh": "6×6×6, shifted off Γ", "spin": "It was started with a moment, and the array's moments are all parallel. An edge's level is the two spins' mean.", "outcome": "It gives no free carriers to the host's bands. The Fermi level lies in a partly filled band of the dopant's own making.", "undoped_gap_eV": 3.008, "conduction_edge": {"note": "It isn't well defined, since the dopant spreads its weight over levels that lie well apart.", "split_in_the_majority_spin_between": [{"shift_eV": -2.978, "weight_percent": 11}, {"shift_eV": -0.123, "weight_percent": 14}, {"shift_eV": 0.105, "weight_percent": 38}, {"shift_eV": 0.379, "weight_percent": 13}, {"shift_eV": 0.817, "weight_percent": 10}]}, "valence_edge": {"shift_eV": -0.297, "weight_kept_percent": 71, "on_the_dopant_percent": 0.3, "split_in_the_majority_spin_between": [{"shift_eV": -0.298, "weight_percent": 71}, {"shift_eV": 3.826, "weight_percent": 9}], "minority_spin_over_majority_eV": 0.003}, "valence_band_at_the_level_that_one_hole_for_each_dopant_would_reach": {"slope_over_the_undoped_band's": 0.73, "at_each_pair_of_k_points": [0.86, 0.59, 0.83, 0.69], "with_only_the_seven_nearest_put_down_to_the_array": 0.72, "with_the_array's_own_slowing": 0.58, "weight_kept_percent": 64, "on_the_dopant_percent": 0.3, "on_the_replaced_atom_when_undoped_percent": 4.6}, "impurity_bands_in_the_gap": [{"spin": "majority", "mean_eV": 0.4, "range_eV": [-0.03, 0.75], "filled_percent": 100, "on_the_dopant_percent": 19, "on_its_neighbours_percent": 28, "can_hold_electrons": 1}, {"spin": "minority", "mean_eV": 0.45, "range_eV": [0.04, 0.8], "filled_percent": 100, "on_the_dopant_percent": 19, "on_its_neighbours_percent": 29, "can_hold_electrons": 1}, {"spin": "majority", "mean_eV": 1.8, "range_eV": [1.39, 2.1], "filled_percent": 100, "on_the_dopant_percent": 32, "on_its_neighbours_percent": 25, "can_hold_electrons": 1}, {"spin": "minority", "mean_eV": 1.85, "range_eV": [1.43, 2.15], "filled_percent": 100, "on_the_dopant_percent": 32, "on_its_neighbours_percent": 26, "can_hold_electrons": 1}, {"spin": "majority", "mean_eV": 2.62, "range_eV": [2.14, 3.39], "filled_percent": 60, "on_the_dopant_percent": 31, "on_its_neighbours_percent": 27, "can_hold_electrons": 1}, {"spin": "minority", "mean_eV": 2.71, "range_eV": [2.23, 3.4], "filled_percent": 40, "on_the_dopant_percent": 31, "on_its_neighbours_percent": 27, "can_hold_electrons": 1}, {"spin": "majority", "mean_eV": 3.24, "range_eV": [2.83, 3.72], "filled_percent": 0, "on_the_dopant_percent": 32, "on_its_neighbours_percent": 26, "can_hold_electrons": 1}], "dopant's_own_levels": [{"shell": "p", "lies": "in the gap", "spin": "majority", "mean_eV": 2.08, "range_eV": [1.41, 2.72], "filled_percent": 87, "on_the_dopant_percent": 33}, {"shell": "p", "lies": "in the gap", "spin": "minority", "mean_eV": 2.14, "range_eV": [1.46, 2.81], "filled_percent": 77, "on_the_dopant_percent": 33}, {"shell": "p", "lies": "in the gap", "spin": "majority", "mean_eV": 3.26, "range_eV": [2.98, 3.66], "filled_percent": 0, "on_the_dopant_percent": 35}, {"shell": "p", "lies": "in the conduction band", "spin": "minority", "mean_eV": 3.33, "range_eV": [3.07, 3.72], "filled_percent": 0, "on_the_dopant_percent": 34}], "energies_looked_at_eV": [-1.1, 6.8]}}, "run_times": ["PBEsol relaxation of a doped cell in VASP, 12 runs (72 atoms): 148 to 619 s each on 8 vCPUs (AMD EPYC, Intel Xeon).", "r²SCAN relaxation of a doped cell in VASP, 3 runs (72 atoms): 728 to 2,439 s each on 32 vCPUs (AMD EPYC, Intel Xeon).", "r²SCAN relaxation of a doped cell in VASP, 4 runs (32 atoms): 159 to 1,021 s each on 16 vCPUs (AMD EPYC, Intel Xeon).", "r²SCAN bands of the doped cell in VASP, 2 runs (32 atoms): 270 to 555 s each on 16 vCPUs (AMD EPYC, Intel Xeon).", "r²SCAN stress of the doped cell in VASP, 2 runs (32 atoms): 863 to 978 s each on 16 vCPUs (AMD EPYC, Intel Xeon).", "r²SCAN stress of the undoped cell in VASP (32 atoms): 356 s on 8 vCPUs (AMD EPYC).", "r²SCAN bands of the undoped cell in VASP (32 atoms): 273 s on 16 vCPUs (AMD EPYC).", "TASK bands of the doped cell in VASP (32 atoms): 419 s on 16 vCPUs (Intel Xeon).", "TASK bands of the undoped cell in VASP (32 atoms): 195 s on 16 vCPUs (AMD EPYC).", "LAK bands of the doped cell in VASP (32 atoms): 642 s on 16 vCPUs (Intel Xeon).", "LAK bands of the undoped cell in VASP (32 atoms): 272 s on 16 vCPUs (AMD EPYC).", "HSE06 bands of the doped cell in VASP (32 atoms): 3,527 s on 32 vCPUs (AMD EPYC).", "HSE06 bands of the undoped cell in VASP (32 atoms): 653 s on 32 vCPUs (AMD EPYC)."]}